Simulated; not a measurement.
{"formula": "Y3Ga7Al2", "space_group": "Cmmm", "property": "optical response and colour of a metal", "method": {"name": "r²SCAN", "program": "dft", "known_error": "In our tests on 21 metals, its reflectance near 633 nm missed the measured one by 4 percentage points in the median, but by 19 to 28 in copper, TiN and AuAl₂, and in an earlier test by 38 in VN."}, "notes": ["The spectrum is that of independent particles, without local fields or spin–orbit coupling. The free electrons' damping isn't calculated, but taken as 0.1 eV. The transitions between bands are smeared by 0.1 eV, and their lifetimes, which would smooth peaks and dips, are left out.", "A reflectance is a flat surface's at normal incidence, and the colour is that of its mirror reflection in daylight. They and ε are means over polarisations. The film is free-standing and has that mean ε, and the sunlight is AM1.5G. The sphere is far smaller than the wavelength, and a value for a range is a mean over photon energy.", "The lowest plasmon is taken as the first energy at which ε₁ rises through zero with an ε₂ under 2, or under 5 if that zero is sharp. The strongest peak of energy loss can lie far higher. Over 8 eV ε₁ often grazes zero, so the plasmon can be many eV wide, and another zero could have counted. Its energy hasn't been tested against measurement."], "values": {"unscreened_plasma_energy_of_free_electrons_eV": 4.27, "least_unscreened_plasma_energy_over_polarisations_eV": 3.41, "polarisation_of_plasmon_and_onset": "along a", "lowest_plasmon_eV": 14.15, "interband_onset_eV": null, "reflectance_percent": {"450 nm": 62, "550 nm": 61, "633 nm": 61, "650 nm": 61}, "permittivity_at_633_nm": {"ε1": -2.7, "ε2": 29}, "interband_ε2": {"0.5 eV": 77, "0.75 eV": 59, "1 eV": 41, "1.25 eV": 37, "1.5 eV": 33, "2 eV": 29, "3 eV": 18, "5 eV": 6.6}, "plasmonic_quality_−ε1/ε2_at_633_nm": 0.09, "colour_CIELAB": {"L*": 83, "a*": 0, "b*": 0, "C*": 1}, "sunlight_absorbed_by_an_opaque_piece_percent": 35, "daylight_through_a_10_nm_film_percent": 15, "width_of_hyperbolic_range_eV": 0.0, "absorption_of_a_small_sphere_in_water_um2_per_um3": {"400 to 700 nm": 11, "700 to 1350 nm": 4.1}, "mean_interband_ε2_from_800_to_2500_nm": 47}, "structure": {"cell": {"a": 4.174, "b": 26.946, "c": 4.186}, "sites": [["Y", "2a", 0, 0, 0], ["Y", "4j", 0, 0.3162, 0.5], ["Ga", "2c", 0.5, 0, 0.5], ["Ga", "4i", 0, 0.2277, 0], ["Ga", "4i", 0, 0.4175, 0], ["Ga", "4j", 0, 0.0822, 0.5], ["Al", "4i", 0, 0.1369, 0]], "relaxed_in": "r²SCAN", "starting_structure": "a calculated one from the Alexandria database"}, "ground_state": {"method": "r²SCAN", "program": "dft", "energy_above_hull_meV_per_atom": 61, "magnetic_order": "none"}, "notes_on_the_results": {"notes": ["The free electrons' plasma energy is 4.27 eV (4.8 along a, 3.4 along b and 4.5 along c). The plasmon is given for light polarised along a, where the crystal conducts best. With the transitions between bands, the lowest plasmon lies at 14.15 eV, where that polarisation's ε₁ rises through zero and ε₂, with the free electrons' part, is 0.12.", "For light polarised along a, the ε₂ of the transitions between bands is already over 1 at 0.3 eV, the lowest energy that is looked at, so no onset is given. A clear window, in which it stays under 1 just above the plasmon, is looked for only where the plasmon lies under 5 eV.", "At 633 nm, depending on the polarisation, it reflects 59% along a, 61% along b and 63% along c, a contrast of 4 points.", "The absorption of a small sphere of it in water has no strong, clear peak between 0.5 and 5 eV, but rises to 72 μm² per μm³ by 5 eV. The sphere's plasmon needs ε₁ near −3.5 and a small ε₂.", "From 1.40 eV to 1.61 eV, ε₁ is negative for one polarisation and positive for another, and that is the widest of several such stretches. But to count as hyperbolic it has to be larger in size than ε₂ in both, and no such range is 0.05 eV wide. Within that stretch it comes nearest at 1.48 eV, where ε is −0.41 + 31i along a, −4.3 + 37i along b and 1.6 + 33i along c."]}, "run_times": {"this_property": ["r²SCAN single point with independent-particle optics (12 atoms, 432 k-points, 149 bands, k·p interpolation between the k-points): 52 s on 16 vCPUs (AMD EPYC)."]}}